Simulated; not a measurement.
{"formula": "CaSbAsO6", "space_group": "P-31c", "property": "dielectric response", "method": {"name": "r²SCAN perturbation theory, at 0 K", "program": "dft", "known_error": "In our tests against measurements, in r²SCAN, electronic permittivities of main-group and closed-shell compounds were typically 4% too high (65 crystals), and static ones under 20 were 4% off (85, mostly measured at room temperature)."}, "notes": ["The indices and the reflectance, at normal incidence, hold well below the gap and above the vibrations, and the polarisability is by Clausius and Mossotti's relation. A single permittivity is a mean over directions, and the single index and the reflectance follow from the mean electronic permittivity. The principal indices are listed lowest first, and the birefringence is their spread.", "Tensors have x along a and y in the plane of a and b, and a Born tensor is that of the atom at its site's listed position, with a row for each direction of the field.", "The listed frequencies are harmonic, at Γ and transverse, with each degenerate set given once. Stability away from Γ wasn't calculated.", "The values leave out spin–orbit coupling.", "The remaining notes are on the crystal's structure and ground state.", "The gap in r²SCAN is typically 20 to 30% too narrow, by our tests."], "structure": {"cell": {"a": 5.058, "c": 10.092}, "sites": [["Ca", "2b", 0, 0, 0], ["Sb", "2c", "1/3", "2/3", 0.25], ["As", "2d", "2/3", "1/3", 0.25], ["O", "12i", 0.021, 0.3829, 0.6453]], "relaxed_in": "r²SCAN", "starting_structure": "a calculated one from the Alexandria database"}, "values": {"static_permittivity": 9.5, "electronic_permittivity": 3.37, "ionic_permittivity": 6.13, "refractive_index": 1.84, "principal_refractive_indices": [1.712, 1.895, 1.895], "birefringence": 0.183, "reflectance_below_the_gap": 0.087, "electronic_polarisability_Å3_per_formula_unit": 11.8, "static_permittivity_tensor": [[10.6, 0, 0], [0, 10.6, 0], [0, 0, 7.26]], "electronic_permittivity_tensor": [[3.59, 0, 0], [0, 3.59, 0], [0, 0, 2.93]], "born_charges_e": [{"site": "Ca", "mean": 2.63, "tensor": [[2.42, 0, 0], [0, 2.42, 0], [0, 0, 3.05]]}, {"site": "Sb", "mean": 4.29, "tensor": [[4.98, 0, 0], [0, 4.98, 0], [0, 0, 2.92]]}, {"site": "As", "mean": 4.28, "tensor": [[4.96, 0, 0], [0, 4.96, 0], [0, 0, 2.94]]}, {"site": "O", "mean": -1.87, "tensor": [[-2.2, -0.4, 0.06], [-0.36, -1.92, -0.36], [0.16, -0.41, -1.49]]}], "infrared_active_frequencies_cm-1": [167, 176, 194, 209, 233, 326, 327, 379, 492, 526, 580, 591, 641, 707], "permittivity_that_each_adds": [0.15, 0.0, 1.2, 0.82, 0.15, 0.08, 1.4, 0.33, 0.19, 1.39, 0.01, 0.29, 0.11, 0.01], "other_optical_frequencies_cm-1": [74, 111, 168, 253, 282, 319, 336, 347, 362, 382, 502, 538, 579, 615, 676, 680, 700, 704, 709, 731], "highest_polar_longitudinal_frequency_cm-1": 734}, "ground_state": {"method": "r²SCAN", "program": "dft", "energy_above_hull_meV_per_atom": 15, "magnetic_order": "none"}, "notes_on_the_results": {"notes": ["Of the 6.13 that the ions add to the mean permittivity, 1.40 comes from the vibration at 327 cm⁻¹ (kinetic energy 70% O and 29% Sb), 1.39 from that at 526 cm⁻¹ (86% O) and 1.20 from that at 194 cm⁻¹ (87% Ca). The lowest vibration that adds 0.1 or more is at 167 cm⁻¹ (40% As, 39% Sb and 19% O), and adds 0.15. The polar vibrations' mean frequency, weighted by what each adds and taken over inverse squares, is 274 cm⁻¹.", "The lowest optical vibration's kinetic energy is 43% Sb, 31% O and 26% As, and the highest one's 74% O, 15% As and 11% Sb.", "The structure's symmetry forbids piezoelectricity."]}, "run_times": {"this_property": ["r²SCAN DFPT Γ-point phonons, permittivity and Born charges with their ground state (18 atoms, 48 k-points, further k-points of its own for the field's response): 34 s on 16 vCPUs (Intel Xeon)."]}}